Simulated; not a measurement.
{"formula": "Y2Ni4InGa3", "space_group": "P-4m2", "property": "orbital make-up of the electronic states", "method": {"name": "r²SCAN, with Löwdin's projections of the states", "program": "our DFT code", "known_error": "In our tests on 61 crystals, our DFT code and VASP agreed within 0.05 eV on a centre and 1 point on a share nine times in ten, but another choice of orbitals often changes a share by 10 to 60% of itself, and typically moves a centre by 0.1 eV, or by 0.3 for an early metal's d and 0.7 for a metal's p."}, "notes": ["Our DFT code projects the states on free atoms' orbitals, made orthogonal by Löwdin's method, and our own script averages over energy, so counts and shares are approximate.", "A shell's centre is the mean energy of the middle 80% of its filled states, over all its element's atoms, and its marks are the means around their 10% and 90% points. Its count includes its share of the bonds, so a formally empty shell has one too.", "Energies are from the Fermi level, and states are counted down to −12 eV, or −17 for Y 4d, In 5s, In 5p, Ga 4s and Ga 4p. A shell may have gaps between its marks, so its centre is a mean and needn't be a level. Weight in a distant band can pull a mark far out, and the centre too.", "Densities of states are of both spins, and are converged to about 5%, except beside narrow peaks and in dips. Those at the Fermi level are averaged over about 0.1 eV, so beside a steep edge they take in its tail.", "The rest of the states lies in shells that aren't named, such as most elements' outer s, or in no orbital, as between the atoms. Most metals' empty p shells aren't projected on, so their neighbours' counts and shares take in part of that weight.", "The d shell of Y is wide enough to take in part of the neighbours' states, so its weight in the filled states and at the Fermi level can be too high.", "These states are calculated without spin–orbit coupling, which would split In 5p."], "caution": "The crystal's structure or ground state is in some doubt; see the notes after the results.", "structure": {"cell": {"a": 4.072, "c": 10.111}, "sites": [["Y", "2g", 0, 0.5, 0.2388], ["Ni", "1a", 0, 0, 0], ["Ni", "1b", 0.5, 0.5, 0], ["Ni", "2g", 0, 0.5, 0.6485], ["In", "1c", 0.5, 0.5, 0.5], ["Ga", "1d", 0, 0, 0.5], ["Ga", "2g", 0, 0.5, 0.8788]], "relaxed_in": "r²SCAN", "starting_structure": "a calculated one from the Alexandria database"}, "values": {"filled_shells": {"Y 4d": {"electrons_per_atom": 2.0, "centre_eV": -2.5, "lower_mark_eV": -6.6, "upper_mark_eV": -0.3}, "Ni 3d": {"electrons_per_atom": 8.9, "centre_eV": -1.91, "lower_mark_eV": -3.1, "upper_mark_eV": -1.0}, "In 5s": {"electrons_per_atom": 1.1, "centre_eV": -6.22, "lower_mark_eV": -9.3, "upper_mark_eV": -2.3}, "In 5p": {"electrons_per_atom": 2.3, "centre_eV": -3.4, "lower_mark_eV": -7.9, "upper_mark_eV": -0.5}, "Ga 4s": {"electrons_per_atom": 1.2, "centre_eV": -6.85, "lower_mark_eV": -8.9, "upper_mark_eV": -2.8}, "Ga 4p": {"electrons_per_atom": 2.5, "centre_eV": -2.87, "lower_mark_eV": -5.9, "upper_mark_eV": -0.5}}, "states_at_the_fermi_level_per_eV_per_atom": 0.71, "mean_states_per_eV_per_atom_in_ranges_from_the_fermi_level": {"−1.5 to 0 eV": 0.83, "−0.3 to 0 eV": 0.66, "0 to 0.3 eV": 0.68, "0 to 1.5 eV": 0.49}, "shares_at_the_fermi_level_percent": {"Ni 3d": 37, "Y 4d": 23, "Ga 4p": 22, "In 5p": 8, "Ga 4s": 2, "In 5s": 1, "the rest": 6}, "states_at_the_fermi_level_per_eV_per_atom_of_its_element": {"Y 4d": 0.81, "Ni 3d": 0.66, "In 5s": 0.039, "In 5p": 0.59, "Ga 4s": 0.05, "Ga 4p": 0.53}}, "ground_state": {"method": "r²SCAN", "program": "our DFT code", "energy_above_hull_meV_per_atom": 59, "magnetic_order": "antiferromagnetic", "kind_of_order_is_decided_in_this_method": false}, "notes_on_the_results": {"notes": ["Within 1.5 eV of the Fermi level the density of states, per eV and atom and averaged over about 0.1 eV, is highest (2.91) at the lower end of that range. Within 1.5 eV of the Fermi level it is lowest (0.31) at +1.15 eV.", "The remaining notes are on the crystal's structure and ground state.", "The magnetic order is undecided, since the lowest states are too close to rank with confidence. DFT often gives a metal weak moments that the real one lacks, so this one's may not be real."]}, "run_times": {"this_property": ["Our DFT code, r²SCAN single point with density of states (20 atoms, 243 k-points, 1,024-point k-mesh for the density of states, spin-polarised): 4.9 min on 16 vCPUs (Intel Xeon)."]}}